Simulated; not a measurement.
{"formula": "K4ZnU3N8", "space_group": "R-3m", "property": "refractive index and optical absorption", "method": {"name": "r²SCAN by independent particles, moved to HSE06's gap, without excitons, local fields, phonons or spin–orbit coupling", "program": "dft", "known_error": "In our tests on 54 crystals with direct gaps over 1.2 eV, it missed the refractive index measured below the gap by 3% on average, while Abbe numbers were about a quarter too high, and absorption near the edge was often only half the measured."}, "notes": ["The onsets share the error of HSE06's gap. In our three tests on gaps that end in an empty f level, HSE06 without spin–orbit coupling lay 0 to 1.1 eV above the measured optical gap.", "Coordinates of k are in the reciprocal axes of the conventional cell.", "The remaining notes are on the crystal's structure and ground state.", "In our tests against measurement, r²SCAN bound U₂N₃ too strongly, by 0.12 to 0.15 eV per atom, though it had UN's formation energy right.", "The gap in r²SCAN is typically 20 to 30% too narrow, by our tests.", "With spin–orbit coupling a gap in r²SCAN is usually too narrow, so it needn't be nearer the real one than the gap without."], "caution": "Some of these results are doubtful; see the notes after them.", "values": {"refractive_index_at_long_wavelengths": 2.47, "electronic_permittivity": 6.12, "refractive_index_at_589_nm": 2.66, "refractive_index_at_589_nm_by_polarisation": {"across c": 2.85, "along c": 2.22}, "birefringence_at_long_wavelengths": 0.487, "birefringence_at_589_nm": 0.628, "abbe_number": null, "onset_of_direct_absorption_at_1_per_μm_eV": 2.64, "onset_above_band_gap_eV": 0.28, "onset_of_direct_absorption_at_10_per_μm_eV": 3.29, "direct_absorption_at_589_nm_per_μm": 0, "efficiency_of_an_ideal_solar_cell_0.5_μm_thick_by_direct_absorption_percent": 8.4}, "structure": {"cell": {"a": 6.895, "c": 18.954}, "sites": [["K", "3a", 0, 0, 0], ["K", "9e", 0.5, 0, 0], ["Zn", "3b", 0, 0, 0.5], ["U", "9d", 0.5, 0, 0.5], ["N", "6c", 0, 0, 0.2219], ["N", "18h", 0.1526, 0.8474, 0.112]], "relaxed_in": "r²SCAN", "starting_structure": "a calculated one from the Alexandria database"}, "ground_state": {"method": "r²SCAN", "program": "dft", "energy_above_hull_meV_per_atom": 69, "magnetic_order": "none"}, "notes_on_the_results": {"notes": ["Every transition is moved up by 1.17 eV, which makes the least direct gap 2.63 eV, as in HSE06. The band gap in HSE06 is 2.35 eV, and without phonons nothing is absorbed between the two. The calculated cell is nearly 4 copies of a smaller one, whose bands it folds together, so the least direct gap here may be an indirect gap of that smaller cell.", "The transition across r²SCAN's least direct gap, at a point near k = (0.36, 0, 1.18) in this cell's folded zone, is weak: its Kane energy 2|p|²/m is 0.03 eV, as a mean over polarisations (0.04 across c and 0.00 along c). No transition at that point up to 3.0 eV higher has a mean Kane energy of 1 eV.", "Some polarisation reaches 1 per μm at 2.63 eV, and at 3.05 eV all of them do, a spread of 0.42 eV. By axis, it is first reached at 2.63 eV across c and 3.05 eV along c.", "Up to 10 eV, the mean ε₂, smoothed by 0.1 eV, has peaks of 0.78 at 2.8 eV, 7.1 at 4.4 eV, 6.1 at 5.1 eV and 8.4 at 6.1 eV.", "The mean index rises by 0.2176 from 656 to 486 nm, for an Abbe number of 7.6, which doesn't count, since the crystal absorbs at or near those wavelengths.", "Sunlight (AM1.5G) offers 8.2 mA/cm² above the band gap of 2.35 eV, of which a film 500 nm thick on a mirror, with no reflection at its front, absorbs 4.5 by direct transitions. With only the radiative loss of a perfect absorber with that gap, a film's efficiency would be 8.4%.", "With an empty 5f shell, the real absorption can begin far under HSE06's gap. UO₃'s begins about 1 eV under it (Wei et al., Chem. Sci. 16, 6744, 2025), and uranyl salts absorb from 2.5 eV (Skrodzki et al., Sci. Rep. 8, 11629, 2018), though our HSE06 gives UO₂F₂ a gap of 5.0 eV. If p, d or f levels of uranium form a band edge, spin–orbit coupling mixes them, which can brighten a weak or forbidden transition, though not one that parity forbids, and can shrink the spread between polarisations. r²SCAN misplaces the f levels of uranium, so the transitions from or to them are unreliable.", "Spin–orbit coupling, which is left out, narrows the band gap by 0.21 eV, and may move the onsets by as much."]}, "run_times": {"this_property": ["HSE06 single point with band energies (16 atoms, 4×4×4 k-mesh, bands at 1 k-point): 59 s on 16 vCPUs (Intel Xeon).", "r²SCAN single point with independent-particle optics (16 atoms, 4×4×4 k-mesh, 155 bands, k·p interpolation between the k-points): 1.8 min on 4 vCPUs (Intel Xeon).", "r²SCAN single point with independent-particle optics (16 atoms, 4×4×4 k-mesh, 1 k-point for the optics, 58 empty bands): 37 s on 4 vCPUs (Intel Xeon).", "Together these used 25 vCPU-minutes."]}}